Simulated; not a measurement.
{"formula": "C10H6N2O4", "space_group": "P-1", "property": "electric field gradients and quadrupole couplings", "method": {"name": "r²SCAN+rVV10", "program": "dft", "known_error": "In our tests on 74 crystals, 83 quadrupole couplings of various elements lay typically 10% from the measured ones, and within 25% four times in five, though small ones can be far off."}, "notes": ["The gradients are for atoms at rest. Vzz is the tensor's principal value of largest size. A coupling is the size of eQVzz/h, for the isotope's tabulated quadrupole moment Q (Stone, IAEA, INDC(NDS)-0833, 2021). A site's number counts its element's sites in the structure's order.", "Our tests had no ²H, and no ¹⁴N in a molecule. Where water or a CH₃, NH₃ or NH₄ group turns, a measured coupling is an average, and can be far smaller.", "The remaining notes are on the crystal's structure and ground state.", "In a crystal of molecules, the gap in r²SCAN+rVV10 was typically 35 to 45% narrower than by G₀W₀ in our tests."], "caution": "Some of these results are doubtful; see the notes after them.", "values": {"sites": {"C1": {"Vzz_1e21_V_per_m2": 3.91, "asymmetry": 0.08}, "C2": {"Vzz_1e21_V_per_m2": 3.4, "asymmetry": 0.1}, "C3": {"Vzz_1e21_V_per_m2": 3.04, "asymmetry": 0.45}, "C4": {"Vzz_1e21_V_per_m2": 3.24, "asymmetry": 0.34}, "C5": {"Vzz_1e21_V_per_m2": 2.63, "asymmetry": 0.49}, "C6": {"Vzz_1e21_V_per_m2": 2.61, "asymmetry": 0.28}, "C7": {"Vzz_1e21_V_per_m2": -2.62, "asymmetry": 0.94}, "C8": {"Vzz_1e21_V_per_m2": 4.08, "asymmetry": 0.13}, "C9": {"Vzz_1e21_V_per_m2": 3.75, "asymmetry": 0.34}, "C10": {"Vzz_1e21_V_per_m2": -2.8, "asymmetry": 0.8}, "H1": {"Vzz_1e21_V_per_m2": 2.88, "asymmetry": 0.05, "isotope": "2H", "quadrupole_coupling_size_MHz": 0.199, "highest_NQR_line_MHz": 0.152}, "H2": {"Vzz_1e21_V_per_m2": 2.94, "asymmetry": 0.05, "isotope": "2H", "quadrupole_coupling_size_MHz": 0.203, "highest_NQR_line_MHz": 0.154}, "H3": {"Vzz_1e21_V_per_m2": 2.83, "asymmetry": 0.03, "isotope": "2H", "quadrupole_coupling_size_MHz": 0.195, "highest_NQR_line_MHz": 0.148}, "H4": {"Vzz_1e21_V_per_m2": 2.77, "asymmetry": 0.07, "isotope": "2H", "quadrupole_coupling_size_MHz": 0.192, "highest_NQR_line_MHz": 0.147}, "H5": {"Vzz_1e21_V_per_m2": 2.78, "asymmetry": 0.04, "isotope": "2H", "quadrupole_coupling_size_MHz": 0.192, "highest_NQR_line_MHz": 0.146}, "H6": {"Vzz_1e21_V_per_m2": 2.82, "asymmetry": 0.04, "isotope": "2H", "quadrupole_coupling_size_MHz": 0.195, "highest_NQR_line_MHz": 0.148}, "O1": {"Vzz_1e21_V_per_m2": -22.5, "asymmetry": 0.66, "isotope": "17O", "quadrupole_coupling_size_MHz": 13.9, "highest_NQR_line_MHz": 3.9}, "O2": {"Vzz_1e21_V_per_m2": -22.2, "asymmetry": 0.66, "isotope": "17O", "quadrupole_coupling_size_MHz": 13.7, "highest_NQR_line_MHz": 3.84}, "O3": {"Vzz_1e21_V_per_m2": -22.4, "asymmetry": 0.63, "isotope": "17O", "quadrupole_coupling_size_MHz": 13.9, "highest_NQR_line_MHz": 3.91}, "O4": {"Vzz_1e21_V_per_m2": -21.9, "asymmetry": 0.72, "isotope": "17O", "quadrupole_coupling_size_MHz": 13.5, "highest_NQR_line_MHz": 3.75}, "N1": {"Vzz_1e21_V_per_m2": -2.07, "asymmetry": 0.22, "Vzz_axis": "at 61° to its shortest bond (to O)", "isotope": "14N", "quadrupole_coupling_size_MHz": 1.02, "highest_NQR_line_MHz": 0.824}, "N2": {"Vzz_1e21_V_per_m2": -2.27, "asymmetry": 0.16, "Vzz_axis": "at 61° to its shortest bond (to O)", "isotope": "14N", "quadrupole_coupling_size_MHz": 1.12, "highest_NQR_line_MHz": 0.887}}}, "structure": {"cell": {"a": 7.494, "b": 7.036, "c": 9.085, "alpha": 111.64, "beta": 104.01, "gamma": 91.12}, "sites": [["C", "2i", 0.0243, 0.192, 0.2433], ["C", "2i", 0.0602, 0.3358, 0.177], ["C", "2i", 0.0997, 0.2274, 0.4065], ["C", "2i", 0.1722, 0.5161, 0.2766], ["C", "2i", 0.2165, 0.4107, 0.5133], ["C", "2i", 0.2526, 0.5579, 0.4452], ["C", "2i", 0.3006, 0.468, 0.6851], ["C", "2i", 0.3696, 0.7424, 0.5438], ["C", "2i", 0.417, 0.6471, 0.7798], ["C", "2i", 0.4511, 0.7816, 0.7063], ["H", "2i", 0.0009, 0.6967, 0.952], ["H", "2i", 0.0692, 0.1127, 0.4519], ["H", "2i", 0.0653, 0.95, 0.8345], ["H", "2i", 0.2041, 0.6288, 0.2285], ["H", "2i", 0.3965, 0.8512, 0.4907], ["H", "2i", 0.4818, 0.6819, 0.908], ["O", "2i", 0.2071, 0.159, 0.6979], ["O", "2i", 0.293, 0.4278, 0.9242], ["O", "2i", 0.3349, 0.0112, 0.0551], ["O", "2i", 0.4021, 0.9061, 0.2556], ["N", "2i", 0.2648, 0.3424, 0.7747], ["N", "2i", 0.4203, 0.0322, 0.1943]], "relaxed_in": "r²SCAN+rVV10", "starting_structure": "a measured one from the Crystallography Open Database"}, "ground_state": {"method": "r²SCAN+rVV10", "program": "dft", "energy_above_hull_meV_per_atom": 511, "magnetic_order": "none"}, "notes_on_the_results": {"notes": ["By Löwdin's projections, N1's p orbital along the axis of Vzz holds 1.12 electrons, and the two across it 1.06 each on average; N2's p orbital along the axis of Vzz holds 1.13 electrons, and the two across it 1.06 each on average. These counts move charge from anions to cations, so they compare only between sites with like neighbours, and to about 0.03 electron. In our tests an imbalance of under 0.2 electron followed the gradient poorly.", "Where the asymmetry is near 1, Vzz's sign and axis say little.", "The remaining notes are on the crystal's structure and ground state.", "The crystal's relaxation moved far from the starting structure.", "Its volume ends 10% smaller and its cell's b ends 9% shorter than in the measured structure from which it began. The calculation leaves out thermal and zero-point expansion."]}, "run_times": {"this_property": ["r²SCAN+rVV10 single point with electric field gradients (44 atoms, 96 k-points): 18 s on 16 vCPUs (AMD EPYC).", "r²SCAN+rVV10 single point (44 atoms, 96 k-points): 16 s on 16 vCPUs (AMD EPYC).", "Together these used 9.1 vCPU-minutes."]}}